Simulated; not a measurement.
{"step": "CoCp(CO)2* → Co(CO)2* + (Cp)*", "abbreviations": {"Cp": "cyclopentadienyl, C5H5"}, "face": "CoSi₂(110)", "about": "Part of a network of reactions for the thermal atomic layer deposition of CoSi2 on itself. The slab was cut from the crystal at rev-vdW-DF2's lattice (a = 5.349 Å), and is 7.6 Å thick, with its lowest 60% of atoms held and Co and Si outermost. In rev-vdW-DF2 its surface energy is 16% above that of the lowest face that was tried, (111), at chemical potentials midway between those of the film's equilibria with its two neighbouring solids. In rev-vdW-DF2's tests of this slab with Cl, CO and an adatom, a finer k-mesh than the energies' moved an energy of adsorption by up to 0.03 eV (1.8%), a wider cell (where the site was the same) by 0.02 eV (1.3%), and more held layers by 0.03 eV (1.8%), where the percentages are of those energies' mean size.", "method": "Plane-wave PAW DFT in our DFT code. rev-vdW-DF2 made the structures and vibrations, from starts that learned potentials proposed, and r²SCAN+rVV10, optB88-vdW and RPBE are single points on those structures. optB88-vdW is close kin to rev-vdW-DF2, so their agreement shows little, and RPBE has no dispersion, so it binds large fragments too weakly. A star marks what is adsorbed. Each fragment is alone in its cell on a clean face, where a film that grows is crowded and rough. Energies are electronic, with no zero-point energy unless they say so. The slab is Co40Si80, with its lowest 72 atoms held, in a cell of 1.62 nm² by 25 Å, with a dipole correction. Its k-mesh is 2×2 shifted for structures and 2×2 shifted for energies, which are extrapolated from a Gaussian smearing of 0.2 eV. Each energy had a search for lower electronic states. rev-vdW-DF2's also tested for a magnet, and the other methods have spin only where it found one. Wavenumbers are with the slab held still, so by the reduced mass the stretch of a bond to one of its atoms is too low, by up to about half where that atom is much the lighter. Reactants and products are each at their lowest found, and apart, from runs that aren't among those timed here. For a metal complex that any cycle doses, a whole silane, H2, O2, O3 and N2O, that is only among the forms in which it lands from the gas. Free molecules and solids were relaxed in rev-vdW-DF2 too, in cells and meshes of their own, and each method has one cutoff for them and the slab. Atoms count as bonded within 1.22 times the sum of their covalent radii plus 0.1 Å, and hollows of different stacking aren't told apart.", "search": "The learned potential PET-MAD began 32 scans, and refined the lowest, which it also tried at 24 other places. Another learned potential climbed from 32 copies of the lowest tops. DFT tried 4 of the lowest paths, and a lower one may exist. Moves between sites and conformers are taken to be faster than the step. One calculator jumped between all these structures, which is the likely cause of any warning on its trajectory's energy.", "known_errors": ["Against 15 barriers of small molecules on Ru, Rh, Ir and NiAl, derived from measurements (three are those of functionals that match molecular beams, one of them RPBE), the mean absolute error was 0.41 eV (46% of the mean size) in rev-vdW-DF2, 0.50 (55%) in r²SCAN+rVV10, 0.35 (39%) in optB88-vdW and 0.16 (18%) in RPBE. On average rev-vdW-DF2 put the 7 from the gas 0.56 eV (77%) too low, the 5 splittings on the surface 0.29 eV (31%) too low and the 3 recombinations 0.28 eV (22%) too high. In rev-vdW-DF2, 29 differences between them of over 0.2 eV (0.87 on average) were 58% off, and 86% had the right sign. So rev-vdW-DF2 missed our pass mark (0.2 eV and 25%, with differences under 50% off and 85% right in sign). RPBE met it. Trends between faces are barely tested. No measured case had a halogen, a precursor or a large ligand, or was on Mo or a silicide.", "In all 26 whole reactions that were checked against tabulated enthalpies (of metal halides, carbonyls and RuO₄), all four methods put the way from the gaseous precursor to the film too far uphill, by a mean 1.6 to 1.9 eV a molecule (47% to 57% of the mean size). Their spread doesn't show this error, and how it's shared among the steps is unknown.", "A random 162 steps were searched again on PET-MAD alone, about three times as hard and from another seed. In rev-vdW-DF2 its top was over 0.1 eV lower (about 14% of a typical barrier) in 24, and that much higher in 11. Only 10 of the lower ones were converged saddles that lead to the products, and those were at most 0.5 eV lower.", "As a test of the program alone, VASP made r²SCAN+rVV10 single points on the same structures for 1099 steps of smaller fragments without spin. Its barriers differed from our DFT code's by a mean 0.004 eV (0.6% of their mean size), and by at most 0.03."], "outcome": "The top is a saddle that was converged on DFT's forces, with a negative curvature along its mode. DFT relaxations from its two sides gave the structures before and after it. Those could stop at 0.05 eV/Å, so either may be a shelf and no true minimum.", "top_above_the_reactants_eV": {"rev-vdW-DF2": 0.33, "r²SCAN+rVV10": 0.3, "optB88-vdW": 0.29, "RPBE": 0.21, "range": "0.12 eV, 42% of their mean size (0.04 eV without RPBE)"}, "top_above_the_free_molecule_eV": {"rev-vdW-DF2": -1.47, "r²SCAN+rVV10": -1.81, "optB88-vdW": -1.53, "RPBE": -0.08, "range": "1.73 eV, 142% of their mean size (0.34 eV without RPBE)", "signs": "agree"}, "reaction_energy_eV": {"rev-vdW-DF2": -0.62, "r²SCAN+rVV10": -0.67, "optB88-vdW": -0.61, "RPBE": -0.66, "range": "0.06 eV, 9% of their mean size (0.06 eV without RPBE)", "signs": "agree"}, "rates": {"about": "By transition-state theory, at kT/h over the highest in free energy of the top and the two sides, with no tunnelling, diffusion or count of equivalent paths. Where two fragments meet, a constant is per site, and is to be multiplied by both coverages. The adsorbate's atoms vibrate harmonically on a rigid slab, with imaginary modes and those under 50 cm⁻¹ raised to that, which understates the entropy of what is loosely bound.", "°C": [200, 300, 400], "forward": {"rev-vdW-DF2_zero_point_change_to_the_top_eV": -0.03, "rev-vdW-DF2_prefactor_over_the_top_at_300_°C_per_s": "3.0e+13", "log10_rate_constant_per_s": {"rev-vdW-DF2": [10.1, 10.8, 11.2], "r²SCAN+rVV10": [10.5, 11.0, 11.4], "optB88-vdW": [10.6, 11.2, 11.6], "RPBE": [11.5, 11.9, 12.2], "range": [1.4, 1.1, 1.0], "range_without_RPBE": [0.5, 0.4, 0.4]}}, "backward": {"rev-vdW-DF2_zero_point_change_to_the_top_eV": -0.02, "rev-vdW-DF2_prefactor_over_the_top_at_300_°C_per_s": "1.3e+14", "log10_rate_constant_per_s": {"rev-vdW-DF2": [4.1, 5.9, 7.2], "r²SCAN+rVV10": [3.9, 5.7, 7.0], "optB88-vdW": [4.7, 6.4, 7.6], "RPBE": [5.0, 6.7, 7.9], "range": [1.1, 1.0, 0.9], "range_without_RPBE": [0.8, 0.7, 0.6]}}, "from_the_gas": {"about": "Of an ideal gas that is trapped at every collision, and then either leaves or takes this step, on 15 sites a nm².", "collisions_per_site_and_s_at_10_Pa": [6000.0, 5500.0, 5000.0], "log10_chance_per_collision": {"rev-vdW-DF2": [0.0, 0.0, 0.0], "r²SCAN+rVV10": [0.0, 0.0, 0.0], "optB88-vdW": [0.0, 0.0, 0.0], "RPBE": [-4.0, -4.1, -4.1], "range": [4.0, 4.1, 4.1], "range_without_RPBE": [0.0, 0.0, 0.0]}}}, "in_rev-vdW-DF2": {"apart": {"CoCp(CO)2*": "Co to 2 Co and 2 Si; C to 1 Si; C to 1 Co", "Co(CO)2*": "Co to 2 Co and 2 Si", "(Cp)*": "C to 1 Co; C to 1 Si (×3); C to 1 Co and 1 Si"}, "along_the_path": {"before": {"eV_against_the_top_on_the_structures_mesh": -0.34, "parting_Co1–C4_Å": 2.23, "bonded": "Co to 2 Co and 2 Si; C to 1 Si; C to 1 Co"}, "top": {"eV_against_the_top_on_the_structures_mesh": 0.0, "parting_Co1–C4_Å": 2.85, "bonded": "Co to 2 Co and 2 Si; C to 1 Si"}, "after": {"eV_against_the_top_on_the_structures_mesh": -0.4, "parting_Co1–C4_Å": 3.34, "bonded": "Co to 2 Co and 2 Si; C to 1 Si; C to 1 Co"}}, "at_the_top": {"bonds_to_the_slab_Å": {"Co1–Si(s)": [2.22, 2.27], "Co1–Co(s)": [2.51, 2.59], "C2–Si(s)": [2.03]}, "own_bonds_Å": {"C2–C4": 1.47, "C4–C6": 1.39, "C6–C8": 1.44, "C2–C10": 1.48, "C8–C10": 1.38, "Co1–C12": 1.77, "C12–O13": 1.16, "Co1–C14": 1.76, "C14–O15": 1.16}, "bader_charge_e": -0.78, "bader_charges_e": {"Co1": 0.18, "C2": -0.49, "C4": -0.07, "C6": -0.03, "C8": -0.02, "C10": -0.09, "C12": 0.84, "O13": -1.12, "C14": 0.86, "O15": -1.12}, "work_function_eV": {"clean": 5.1, "with_it": 4.86}, "d_band_centre_of_the_bonded_atoms_when_clean_eV": -1.15, "largest_move_of_a_slab_atom_Å": 0.13, "wavenumbers_cm-1": "59i 35 51 60 76 97 108 123 134 143 199 216 250 319 411 448 484 518 527 557 612 711 750 796 803 861 875 901 949 985 1033 1059 1089 1196 1268 1356 1381 1479 1942 1973 2931 2952 3121 3133 3149", "structure_Å": "Co1 0.00 0.00 1.71; C2 -3.27 2.18 2.02; H3 -4.34 2.03 2.27; C4 -2.37 1.23 2.69; H5 -2.61 0.17 2.81; C6 -1.38 1.95 3.34; H7 -0.66 1.54 4.04; C8 -1.56 3.35 3.08; H9 -0.92 4.15 3.44; C10 -2.72 3.52 2.36; H11 -3.25 4.47 2.19; C12 1.31 0.88 2.50; O13 2.16 1.33 3.16; C14 -0.38 -1.41 2.70; O15 -0.55 -2.32 3.39; Co(s) 1.04 1.55 0.04; Co(s) -1.18 -1.58 0.04; Si(s) 1.06 -0.85 -0.05; Si(s) -1.13 0.73 -0.12; Si(s) -3.47 2.31 0.00"}}, "notes": ["Whatever has over nine atoms other than H is in a wider cell than the rest. Each energy is taken against its own cell's clean slab."], "doubts": ["Some of these results are doubtful; see the notes after them."], "notes_on_the_results": {"doubts": ["On PET-MAD the molecule broke as it landed in 24 of 112 tries, so it probably also has a faster way to split than this one."]}, "run_times": ["a search for a fragment's poses with the learned potential PET-MAD (135 atoms): 2,858 s on 16 vCPUs (AMD EPYC).", "a search for a step's saddles with the learned potential PET-MAD (135 atoms): 5,213 s on 16 vCPUs (Intel Xeon).", "rev-vdW-DF2 search for a saddle and its ends in our DFT code, with the learned potential PET-MAD choosing the steps, 2 runs (135 atoms): 1,740 to 1,867 s each on 16 vCPUs (AMD EPYC, Intel Xeon).", "rev-vdW-DF2 relaxation of a slab in our DFT code (120 atoms): 55 s on 16 vCPUs (AMD EPYC).", "rev-vdW-DF2 single point on a slab in our DFT code, with a search for lower electronic states, 3 runs (120 to 135 atoms): 35 to 497 s each on 16 vCPUs (AMD EPYC).", "r²SCAN+rVV10 single point on a slab in our DFT code, with a search for lower electronic states, 2 runs (120 to 135 atoms): 273 to 339 s each on 16 vCPUs (AMD EPYC, Intel Xeon).", "optB88-vdW single point on a slab in our DFT code, with a search for lower electronic states, 2 runs (120 to 135 atoms): 44 to 57 s each on 16 vCPUs (AMD EPYC).", "RPBE single point on a slab in our DFT code, with a search for lower electronic states, 2 runs (120 to 135 atoms): 46 to 92 s each on 16 vCPUs (AMD EPYC, Intel Xeon).", "searches for saddles and their ends with a learned potential, and not DFT (135 atoms): 37 s on one shared H100.", "rev-vdW-DF2 force constants of an adsorbate by finite differences in our DFT code, 3 runs (135 atoms): 666 to 1,979 s each on 16 vCPUs (AMD EPYC, Intel Xeon)."]}